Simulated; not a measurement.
{"film": "amorphous In–Ga–Zn oxide (In:Ga:Zn = 5:1:6)", "defect": "one added H", "method": "Plane-wave PAW DFT in VASP 6.6.1, with the potentials In_d, Ga_d_GW, Zn, O and H, at 450 eV, in a periodic amorphous cell of about 72 metal atoms, made self-consistent at the one k-point (¼, ¼, ¼). Each run begins with a rough one in PBEsol, which in a charged cell gives a BRMIX warning, as it starts from neutral atoms. Every run is a single point at a structure that r²SCAN relaxed in our DFT code, in a cell that a learned potential had quenched. A defect's structure is a minimum from a search about one site. It needn't be the lowest there, nor its charge the stable one. The cell has one defect for about 100 O, and a uniform background cancels any charge. Its O are matched to the perfect film's by the least movement, which also names any vacant site, and a distance from the defect is from the nearest of that site and its H. r²SCAN and LAK are meta-GGAs, and HSE06 is a screened hybrid. A hyperfine coupling, as ESR or ENDOR sees it, is between the cell's one unpaired electron and a nucleus, with the atoms at rest, scalar relativity and no spin–orbit coupling. It has an isotropic (Fermi contact) part and a dipolar one, and its principal values include both. The core's polarisation is included for O, and left out for the metals. The nuclear g-factors are 5.586 for ¹H, −0.758 for ¹⁷O, 1.231 for ¹¹⁵In, 1.344 for ⁶⁹Ga and 0.350 for ⁶⁷Zn, from PySCF's table. An atom's spin is that within its own sphere, so the atoms' spins add up to less than one, and H's small sphere holds only about 37% of a neutral H atom's. The spread is the share of the atoms over which the spin lies, by the participation ratio of their spins' sizes. The pattern's standard deviation is that in field of all the ESR lines together, resolved splittings included, from the couplings of all the cell's In, Ga and H, taken as those isotopes, over all directions, at a g of 2 and in a much greater field. It isn't one line's width, and where one nucleus gives most of it, ESR may see separate lines. In, Ga and Zn count as bonded to O within 2.65, 2.35 and 2.5 Å, and to H within 2.45, 2.2 and 2.25, and H to O within 1.3. Sites with no such form, which can be most of them, give no value. Two sites that lead to one form count once, and a quantity is over those that have it in all its methods.", "film's_making": "The film is modelled by 7 cubic, periodic and stoichiometric cells of 162 atoms, with no surface and no hydrogen of their own. A learned potential cooled each from a melt, at 10 K/ps from 1,900 to 700 K, at no pressure. 1 more of this film's cells was dropped for beginning to crystallise. r²SCAN relaxed the cells to zero pressure, though a cube keeps a shear stress of about 1 GPa, and aged them: it put a vacancy (neutral, and +2) or a proton at each O, or a hydride beside each metal atom, relaxed, undid that and relaxed again, and kept any form that was over 0.04 eV lower with no O–O or metal–metal bond. A wider search can still find lower ones. A sputtered or ALD film isn't made so, and its structure may differ.", "known_errors": "Such a form is almost never the stable one, and many sites have none. Of about 2,100, 99% lay over the mean of the two neighbouring charges in HSE06, and a neutral H atom by 1.7 to 3.2 eV. In eight small radicals in r²SCAN, each element's largest principal values were on average within 3% of those of PySCF with all electrons. In another, whose spin lies in a p orbital of O, r²SCAN's isotropic part there was 50% too large, and HSE06's 4%. At a Zn with spin in its d shell, the core's term that is left out can exceed the isotropic coupling. In six defects' cells in r²SCAN, four k-points moved the largest isotropic coupling by at most 3%, though in three the gap closed, so a larger cell, which wasn't tried, might not hold the electron so. LAK's and HSE06's values are at r²SCAN's structure, and would differ at their own. No second code has repeated a film.", "lab_check": "Against the largest principal values at ten nuclei, of interstitial Zn in ZnSe, H in CaF₂, muonium in MgO and the radicals ZnH, GaO and InO, HSE06's median miss was 5%, with eight within 30%, which passes our bars of 15% and three quarters. r²SCAN's was 5%, and LAK's 6%. But the only Ga and In among them, in GaO and InO, were 46 and 68% too small in HSE06, 30 and 44% in r²SCAN, and 10 and 12% in LAK. We found no measured coupling of a vacancy, or in a film.", "summary_of": "Hyperfine couplings", "density_g/cm³": 6.14, "cells": 7, "the standard deviation of the whole ESR pattern at charge 0 (with a neutral H atom or a hole on O), in mT": {"values": 10, "how_many_of_those_are_of_a_form_that": {"relaxes to another structure in HSE06, and ionises": 9}, "mean": {"r²SCAN": 15.2, "LAK": 15.0, "HSE06": 18.0}, "standard_deviation": {"r²SCAN": 4.6, "LAK": 4.4, "HSE06": 5.4}, "most": {"r²SCAN": 23.8, "LAK": 22.5, "HSE06": 27.1}}, "¹H's isotropic coupling at an H that isn't a hydroxyl's at charge 0 (with a neutral H atom or a hole on O), in MHz": {"values": 10, "how_many_of_those_are_of_a_form_that": {"relaxes to another structure in HSE06, and ionises": 9}, "mean": {"r²SCAN": 603, "LAK": 588, "HSE06": 717}, "standard_deviation": {"r²SCAN": 184, "LAK": 188, "HSE06": 157}, "most": {"r²SCAN": 897, "LAK": 899, "HSE06": 890}}, "⁶⁷Zn's isotropic coupling at the metal with the most spin at charge 0 (with a neutral H atom or a hole on O), in MHz": {"values": 9, "how_many_of_those_are_of_a_form_that": {"relaxes to another structure in HSE06, and ionises": 9}, "mean": {"r²SCAN": -40, "LAK": -39, "HSE06": -47}, "standard_deviation": {"r²SCAN": 25, "LAK": 25, "HSE06": 25}, "least": {"r²SCAN": -82, "LAK": -82, "HSE06": -81}, "most": {"r²SCAN": 5, "LAK": 5, "HSE06": 2}, "mean_by_the_atom's_neighbours,_or_for_a_hydroxyl's_H_by_its_O's": {"3 O and 1 H (3 values)": {"r²SCAN": -18, "LAK": -17, "HSE06": -29}, "4 O and 1 H (6 values)": {"r²SCAN": -51, "LAK": -50, "HSE06": -57}}}}